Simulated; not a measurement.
{"material": "amorphous Ge₄₄Si₂₃Se₃₃", "nominal_atomic_percent": {"Ge": 44.0, "Se": 33.0, "Si": 23.0}, "how_its_cells_were_made": "A learned potential (a NEP) cooled 6 melts of about 100 atoms (starting temperature 1200 K) at 0.7 K/ps, under 0.3 GPa, and another, PET-MAD, annealed them. VASP, in r²SCAN+rVV10 without spin, then relaxed each glass's atoms and volume at 0 K. The melts were cooled under a load, which was chosen to bring six trial glasses near their measured densities. So fast a quench leaves more disorder than a real glass has, and the composition may really crystallise or unmix.", "cell": "Number 1 of 6. One cell's values scatter about the glass's.", "atoms_in_the_cell": {"Ge": 44, "Se": 33, "Si": 23}, "structure": {"method": "A learned potential's quench, last relaxed in r²SCAN+rVV10 by our DFT code.", "cubic_cell_side_angstrom": 13.721, "positions_angstrom": {"Ge": [[11.51, 3.7, 8.19], [12.22, 6.41, 9.68], [9.75, 6.64, 5.33], [8.35, 4.66, 10.94], [11.53, 1.58, 1.03], [2.12, 5.1, 10.32], [6.42, 7.97, 2.91], [5.85, 11.4, 1.98], [8.9, 9.1, 12.17], [8.62, 13.4, 13.02], [6.64, 9.58, 6.3], [13.1, 8.65, 10.17], [6.71, 8.54, 8.64], [12.78, 5.67, 7.32], [8.31, 4.77, 1.96], [9.86, 11.83, 0.68], [1.74, 9.71, 13.58], [9.82, 1.81, 13.06], [2.6, 11.95, 12.62], [3.27, 2.08, 8.32], [4.89, 12.68, 0.13], [8.73, 2.92, 3.46], [9.75, 6.22, 9.41], [1.62, 5.92, 6.57], [3.6, 2.16, 13.39], [13.71, 2.61, 8.34], [6.4, 9.03, 12.63], [7.39, 0.96, 2.99], [7.03, 11.99, 5.67], [11.05, 10.38, 12.83], [6.75, 0.5, 0.63], [5.18, 1.27, 4.11], [4.9, 8.65, 10.56], [13.12, 10.17, 0.55], [5.31, 9.14, 1.17], [3.97, 6.33, 5.23], [3.67, 4.3, 12.0], [8.57, 2.98, 5.99], [2.99, 8.74, 1.89], [8.37, 3.78, 13.4], [8.71, 12.84, 4.04], [4.15, 5.24, 1.58], [8.7, 5.36, 7.2], [0.02, 9.04, 7.73]], "Se": [[13.66, 11.58, 8.6], [0.43, 1.74, 4.64], [12.35, 8.88, 2.45], [5.28, 3.16, 7.36], [5.72, 4.67, 4.6], [5.67, 4.96, 10.57], [8.97, 9.01, 5.29], [0.58, 1.46, 10.4], [13.63, 2.35, 0.15], [12.29, 11.48, 5.23], [3.13, 3.16, 1.81], [10.92, 2.67, 11.11], [2.4, 7.99, 7.97], [10.67, 0.03, 7.88], [4.15, 11.09, 10.62], [6.22, 2.59, 13.3], [2.61, 6.49, 2.94], [0.01, 12.32, 1.45], [0.17, 6.49, 13.1], [4.02, 6.33, 13.22], [4.5, 1.36, 10.28], [9.84, 7.19, 13.45], [3.09, 9.76, 4.1], [7.73, 12.49, 11.01], [2.65, 0.11, 7.15], [6.67, 13.44, 7.54], [11.73, 12.3, 11.48], [10.07, 10.17, 8.6], [12.06, 4.88, 2.94], [6.49, 6.41, 7.5], [11.92, 7.42, 5.89], [8.17, 2.54, 9.65], [5.08, 12.4, 4.23]], "Si": [[11.12, 13.11, 4.09], [13.61, 5.16, 11.25], [8.53, 9.04, 2.97], [11.9, 10.67, 9.93], [1.87, 4.07, 8.21], [12.61, 12.89, 7.0], [13.12, 2.9, 11.72], [5.99, 11.4, 12.12], [6.24, 5.64, 2.64], [2.74, 7.42, 10.22], [5.98, 2.92, 9.57], [1.11, 8.18, 11.8], [0.51, 0.88, 6.75], [11.85, 1.53, 4.72], [10.09, 6.02, 2.97], [8.24, 11.25, 2.34], [8.92, 8.49, 9.77], [11.6, 13.04, 1.8], [6.56, 1.55, 6.15], [10.7, 2.04, 6.68], [4.98, 8.53, 4.75], [10.33, 8.0, 1.83], [11.06, 2.82, 2.99]]}}, "density": {"method": "The volume that VASP's r²SCAN+rVV10 gave after the learned potential's quench.", "known_error": "It was about 4% under the measured density in 32 chalcogenide glasses and films.", "g_per_cm3": 4.14}, "thermal_conductivity": {"method": "Calculated by the harmonic theory of Allen and Feldman, in r²SCAN+rVV10 without spin, by our plane-wave PAW DFT code. That relaxed the cell's atoms again at its volume, to 0.003 eV/Å, and found its force constants by perturbation theory, at 300 eV and Γ. They were interpolated to 4×4×4 wavevectors. The long-ranged forces of the Born charges are left out in this cell, where the filled and empty levels at that k-point, which may be a defect's, lie within 0.5 eV, and the levels there are smeared by 0.05 eV. A mode's diffusivity sums its couplings to the others by the heat flux, and we gave that sum's delta function a Gaussian's standard deviation of 0.54 meV, which is four spacings of the lower half of the modes. The modes have Bose–Einstein statistics, and the structure is frozen at every temperature. Anharmonicity, the long free paths of sound waves, any electrons' heat and a film's interfaces are left out.", "known_error": "It usually reads low, and it failed its check on changes. For about 35 chalcogenide glasses and films at room temperature, it gave a median of about 0.75 of the measured value, and 0.6 to 1.15 for eight in ten. Most bulk selenides read about 0.7, as did Ge₂Sb₂Te₅, the best-measured film, while one laboratory's films and two Te-rich glasses mostly read high. It followed the changes among bulk Ge–Ga–Se glasses, but among like tellurides it did worse than assuming none. Other temperatures are unchecked, and many such glasses soften or crystallise below 600 K.", "at_300_k_w_per_m_k": 0.205, "along_x_y_and_z_at_300_k_w_per_m_k": [0.201, 0.197, 0.217], "by_temperature_w_per_m_k": {"100 K": 0.175, "150 K": 0.192, "200 K": 0.199, "250 K": 0.203, "300 K": 0.205, "400 K": 0.207, "500 K": 0.208, "600 K": 0.209}}, "run_times": ["r²SCAN+rVV10 relaxation, perturbation theory and Allen–Feldman sums in our DFT code (100 atoms): 636 s on 16 vCPUs (AMD EPYC)."]}